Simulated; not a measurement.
{"material": "Pca2₁ HfO₂(210) on P6₃/mmc Ti(0001)", "what": "A dielectric film's permittivity, and the inverse capacitance of its ideal interface, calculated in r²SCAN+rVV10", "check_against_measurements": "The interface capacitance from this method failed its check against measurements, so it is only an ideal, abrupt interface's and shouldn't be taken for a real device's. On six measured capacitors it did worse than guessing, being about 60 m²/F too low for two of amorphous Al₂O₃, for which sapphire stood in, and from 7 too low to 9 too high for the others. The permittivities were far better than guessing, but also missed the bars that were set beforehand: the static one through a few crystals with soft modes, and the electronic one narrowly.", "cell": {"method": "Both lattices are from r²SCAN+rVV10 in VASP, and the electrode is strained to fit the film. This is the pair's smallest fit, whose faces needn't be those that would grow. The learned potential PET-MAD, with D3's dispersion, relaxed 32 placings and chose the endings and how the two lie. r²SCAN+rVV10 in our DFT code then relaxed the stack to 0.01 eV/Å, within any symmetry that it nearly had, and with the electrode's last 3 Å held where that potential left it. The DFT runs have no spin. It wasn't searched for unstable modes, and nothing tests whether the two would react.", "film": {"bulk_lattice_lengths_A": [5.223, 5.015, 5.037], "atoms": 120, "thickness_between_outer_atoms_A": 23.1, "plane_at_the_interface_before_relaxing": "2 O and 2 Hf"}, "electrode": {"bulk_lattice_lengths_A": [2.93, 2.93, 4.638], "atoms": 40, "thickness_between_outer_atoms_A": 10.1, "plane_at_the_interface_before_relaxing": "8 Ti", "strain_in_the_plane": "−0.8% and −3.5%"}, "shortest_distance_across": "2.06 Å, from the electrode's Ti to the film's O"}, "definitions": "The permittivity is along the film's normal. For a film of thickness t, 1/C per area is t/(ε ε₀) plus this one interface's inverse capacitance, and a capacitor's other interface adds its own. t counts from where the film would begin if all its atoms had the density of its middle, and each Å by which that plane is moved into the film adds 11.29/ε m²/F. A negative value only means that the film acts thinner than t. The added oxide thickness is the same quantity in Å of SiO₂. The electrode's imperfect screening is included. A small part of that, the Fermi level's rise within its bands, was worked out from its levels outside the program. Here t counts from 0.62 Å above the electrode's highest atom. Our DFT code's own output counts t from the input's dielectric_boundary, midway between the two sides, and lacks that small part, so it prints another value.", "with_relaxed_ions": {"method": "r²SCAN+rVV10, on 5×3 k-points with 0.15 eV of Gaussian smearing. A charged sheet over the film draws in 3×10¹² electrons per cm², and the values come from a straight line through the potential's change in the film. The ions relax in its field, at 0 K, with the film free along its normal and in shear but clamped in its plane. Constant forces cancel those that the first relaxation left.", "program": "Our DFT code (PAW, 500 eV)", "known_error": "The permittivity was a median of 4% from measurements at room temperature, on 39 crystals, but four of the five measured above 30 came out 18 to 110% too high. The inverse capacitance failed its check, and in trials on about 40 stacks a thicker film, a tighter relaxation or an electrode's finer k-mesh moved it by up to 0.8 m²/F, but for one that then fell into another structure.", "warnings": ["Some of these results are doubtful; see the notes after them."], "errors_from_the_lines_bend_and_any_leak_alone": {"permittivity": 0.6, "inverse_capacitance_m2_per_F": 0.2}, "static_permittivity": 19.9, "inverse_interface_capacitance_m2_per_F": -0.8, "added_oxide_thickness_A": -0.3, "notes_on_the_results": {"warnings": ["The gate stack's results may be inaccurate because the permittivity varies by 3.3% near the middle of the film. Use a thicker film of one material."]}}, "with_frozen_ions": {"method": "r²SCAN+rVV10, on 5×3 k-points with 0.15 eV of Gaussian smearing. A charged sheet over the film draws in 3×10¹² electrons per cm², and the values come from a straight line through the potential's change in the film. The ions are frozen.", "program": "Our DFT code (PAW, 500 eV)", "known_error": "The permittivity was 5% too high on average, against 36 measured crystals. This inverse capacitance wasn't compared with measurements. A k-mesh twice as fine moved it by up to 0.3 m²/F on ten electrodes. VASP repeated it within 0.5 on five of the six stacks that had a value in both codes.", "errors_from_the_lines_bend_and_any_leak_alone": {"permittivity": 0.01, "inverse_capacitance_m2_per_F": 0.07}, "electronic_permittivity": 4.69, "inverse_interface_capacitance_m2_per_F": -1.6, "added_oxide_thickness_A": -0.6}, "bulk_crystal": {"method": "The dielectric response of the film's bulk crystal in r²SCAN+rVV10, along the film's normal, at 0 K and in a fixed cell", "program": "our DFT code", "known_error": "Against measurements, the electronic value was 5% too high on average (41 crystals). The static one was a median of 5% off (43), but up to 60% too high where a mode is soft, and over three times too high in rutile.", "pressure_at_this_lattice_GPa": 0.8, "static_permittivity": 19.4, "electronic_permittivity": 4.71}, "structure": {"about": "As relaxed above. The first 120 atoms are the film's.", "cell_in_the_plane_A": [[5.037, 0.0], [0.0, 11.308]], "symbols": "O Hf Hf O O O O O O Hf Hf O O Hf Hf O O O O O O Hf Hf O O Hf Hf O O O O O O Hf Hf O O Hf Hf O O O O O O Hf Hf O O Hf Hf O O O O O O Hf Hf O O Hf Hf O O O O O O Hf Hf O O Hf Hf O O O O O O Hf Hf O O Hf Hf O O O O O O Hf Hf O O Hf Hf O O O O O O Hf Hf O O Hf Hf O O O O O O Hf Hf O Ti Ti Ti Ti Ti Ti Ti Ti Ti Ti Ti Ti Ti Ti Ti Ti Ti Ti Ti Ti Ti Ti Ti Ti Ti Ti Ti Ti Ti Ti Ti Ti Ti Ti Ti Ti Ti Ti Ti Ti", "positions_A": "0.51 8.42 39.69; 1.66 7.09 38.87; -0.26 1.38 39.05; 0.76 2.91 39.70; 0.96 -0.21 38.92; 3.53 10.97 38.76; 0.52 5.48 38.73; 3.03 5.44 38.63; 3.04 2.12 38.33; 1.85 3.82 38.30; -0.26 9.50 38.19; 3.07 8.23 37.99; 0.51 1.64 37.23; 2.23 0.29 37.33; 4.43 5.73 37.04; 0.59 7.60 37.18; 0.75 4.14 36.60; 3.28 4.06 36.39; 0.94 10.11 36.50; 3.47 10.07 36.31; 2.78 6.50 35.99; 2.21 8.44 35.97; 4.58 2.58 35.64; 2.86 1.41 35.69; 0.23 5.94 34.98; 2.04 4.84 34.89; -0.36 10.29 34.63; 0.32 0.88 34.62; 0.88 8.59 34.36; 3.41 8.52 34.16; 0.83 3.29 34.11; 3.35 3.20 33.94; 2.84 10.91 33.70; 2.12 1.50 33.69; -0.39 7.00 33.39; 2.80 5.91 33.36; 0.32 10.34 32.61; 2.14 9.23 32.59; -0.40 3.41 32.28; 0.30 5.32 32.29; 0.86 1.72 32.00; 3.38 1.64 31.83; 0.86 7.74 31.82; 3.38 7.65 31.65; 2.82 4.06 31.36; 2.12 5.96 31.35; -0.39 0.14 31.06; 2.82 10.33 31.04; 0.30 3.49 30.28; 2.13 2.37 30.28; -0.39 7.87 29.97; 0.31 9.77 29.95; 0.86 6.17 29.68; 3.38 6.09 29.50; 0.86 0.87 29.49; 3.38 0.78 29.32; 2.83 8.50 29.04; 2.12 10.40 29.02; -0.40 4.59 28.73; 2.82 3.47 28.72; 0.31 7.94 27.96; 2.12 6.82 27.93; -0.39 1.00 27.65; 0.31 2.91 27.64; 0.87 10.62 27.36; 3.38 10.53 27.16; 0.86 5.31 27.18; 3.37 5.23 26.99; 2.84 1.64 26.71; 2.12 3.53 26.72; -0.39 9.02 26.40; 2.84 7.91 26.38; 0.34 1.10 25.66; 2.12 -0.06 25.61; -0.39 5.45 25.33; 0.35 7.33 25.34; 0.87 3.77 25.05; 3.38 3.67 24.84; 0.87 9.75 24.87; 3.38 9.64 24.61; 2.90 6.12 24.31; 2.10 7.98 24.34; -0.38 2.15 24.10; 2.88 1.01 24.06; 0.37 5.56 23.35; 2.12 4.39 23.31; -0.36 9.90 22.96; 0.41 0.47 23.10; 0.81 8.21 22.76; 3.33 8.15 22.34; 0.86 2.90 22.58; 3.38 2.75 22.28; 3.06 10.63 21.83; 2.11 1.08 22.06; 4.63 6.61 21.80; 2.89 5.36 21.69; 0.58 10.14 21.07; 2.18 8.93 20.74; -0.35 3.02 20.69; 0.38 4.90 20.83; 0.81 1.39 20.53; 3.39 1.43 19.93; 0.92 7.31 20.39; 3.43 6.98 19.75; 3.36 3.95 19.15; 2.02 5.46 19.78; -0.23 -0.09 19.47; 3.54 9.60 19.35; 0.88 3.35 18.87; 2.37 2.14 18.14; -0.19 7.79 18.45; 1.08 9.29 18.74; 0.83 6.00 18.18; 3.52 5.88 16.59; 1.18 0.48 18.09; 3.79 0.37 17.60; 3.65 8.50 16.98; 2.40 10.14 17.35; 4.74 4.43 17.55; 3.51 2.97 16.56; 2.44 1.87 6.00; 1.55 0.46 8.20; 2.50 1.92 10.52; 1.55 0.68 12.73; 2.47 1.75 15.12; 2.44 4.70 6.00; 1.55 3.29 8.20; 2.49 4.73 10.59; 1.71 3.34 12.91; 2.51 4.57 15.36; 4.96 3.28 6.00; 4.07 1.87 8.20; 5.02 3.26 10.61; 4.05 1.75 12.91; 5.10 3.09 15.07; 2.44 7.52 6.00; 1.55 6.11 8.20; 2.48 7.49 10.60; 1.76 6.06 13.09; 2.49 7.50 15.55; 4.96 6.11 6.00; 4.07 4.70 8.20; 5.04 6.14 10.64; 4.13 4.65 12.94; 5.00 6.06 15.11; 2.44 10.35 6.00; 1.55 8.94 8.20; 2.59 10.30 10.80; 1.49 8.70 12.92; 2.05 10.34 14.66; 4.96 8.94 6.00; 4.07 7.53 8.20; 4.99 8.97 10.61; 4.02 7.62 13.07; 5.00 8.90 15.45; 4.96 0.46 6.00; 4.07 10.35 8.20; 4.94 0.43 10.59; 4.36 10.38 13.20; 5.20 0.43 16.09"}, "run_times": ["structure search with the learned potential PET-MAD and D3 (160 atoms): 421 s on 16 vCPUs (Intel Xeon).", "r²SCAN+rVV10 relaxation of the stack in our DFT code (160 atoms): 1,967 s on 32 vCPUs (AMD EPYC).", "r²SCAN+rVV10 gating of the stack with frozen ions in our DFT code (160 atoms): 983 s on 32 vCPUs (AMD EPYC).", "r²SCAN+rVV10 gating of the stack with relaxed ions in our DFT code (160 atoms): 4,319 s on 60 vCPUs (Intel Xeon).", "r²SCAN+rVV10 dielectric response of the bulk crystal in our DFT code (12 atoms): 57 s on 16 vCPUs (AMD EPYC)."]}